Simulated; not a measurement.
{"formula": "Na3Mg2CoO6", "space_group": "C2/m", "property": "Bader charges", "method": {"name": "r²SCAN+U (U = 2.3 eV on Co), with Bader's analysis of the density", "program": "our DFT code", "known_error": "In our tests on over 100 crystals, our DFT code's and VASP's mean charges of an element differed by 0.01 e in the median, and by about 0.3 e at most, in perchlorates, where our DFT code's match a calculation with all the electrons."}, "notes": ["A Bader charge is not an oxidation state: in a salt it's usually smaller, and in an alloy it also counts how the atoms share the space.", "Our own script averages the atoms' charges, and gives any maximum of the density on a bond between two like atoms of a non-metal or metalloid to those atoms.", "The remaining notes are on the crystal's structure and ground state.", "In our tests on oxides, the gap in r²SCAN with a U missed measured ones by 0.5 eV on average, and was about as often too wide as too narrow.", "r²SCAN+U can choose the wrong magnetic order, or give one to a crystal that really has none."], "structure": {"cell": {"a": 5.155, "b": 8.973, "c": 5.571, "beta": 108.13}, "sites": [["Na", "2a", 0, 0, 0], ["Na", "4g", 0, 0.3323, 0], ["Mg", "4h", 0, 0.1674, 0.5], ["Co", "2d", 0, 0.5, 0.5], ["O", "4i", 0.2629, 0, 0.6952], ["O", "8j", 0.2209, 0.3458, 0.7005]], "relaxed_in": "r²SCAN+U (U = 2.3 eV on Co)", "starting_structure": "a calculated one from the Alexandria database"}, "values": {"mean_charges_e": {"Na": 0.86, "Mg": 1.74, "Co": 1.77, "O": -1.31}, "mean_basin_volumes_Å3": {"Na": 7.6, "Mg": 4.5, "Co": 6.7, "O": 14.0}}, "ground_state": {"method": "r²SCAN+U", "program": "our DFT code", "energy_above_hull_meV_per_atom": 37, "magnetic_order": "antiferromagnetic"}, "run_times": {"this_property": ["Our DFT code, r²SCAN+U single point with Bader charges (24 atoms, 168 k-points, spin-polarised): 64 s on 16 vCPUs (Intel Xeon)."]}}